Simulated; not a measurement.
{"formula": "K2RaMnV2O8", "space_group": "P-3m1", "property": "refractive index and optical absorption", "method": {"name": "r²SCAN+U by independent particles, moved to HSE06's gap, without excitons, local fields, phonons or spin–orbit coupling", "program": "dft", "known_error": "We have no test on magnets, and in our tests on 54 other crystals with direct gaps over 1.2 eV, it missed the refractive index measured below the gap by 3% on average."}, "notes": ["In a magnet one shift for all transitions is crude, and those within an ion's own shell, which colour many such crystals, are missing.", "The onsets share the error of HSE06's gap. In our tests on 44 magnetic insulators of 3d metals, HSE06 missed the measured gap, mostly an edge of absorption, by 0.7 eV on average, and was usually too wide.", "The remaining notes are on the crystal's structure and ground state.", "Nearly all the compounds of Ra from which the hull is built are copies of like elements' compounds, so a missing competing phase is likelier than usual.", "In our tests on oxides of divalent Mn or Ni, the gap in r²SCAN with a U was mostly too narrow, by up to 1.8 eV.", "r²SCAN+U can choose the wrong magnetic order, or give one to a crystal that really has none."], "caution": "The crystal's structure or ground state is in some doubt; see the notes after the results.", "structure": {"cell": {"a": 5.736, "c": 7.456}, "sites": [["K", "2d", "1/3", "2/3", 0.3396], ["Ra", "1a", 0, 0, 0], ["Mn", "1b", 0, 0, 0.5], ["V", "2d", "1/3", "2/3", 0.7633], ["O", "2d", "1/3", "2/3", 0.9886], ["O", "6i", 0.1706, 0.8294, 0.6827]], "relaxed_in": "r²SCAN+U (U = 1.7 eV on Mn and 1 eV on V)", "starting_structure": "a guess, made by putting other elements into another crystal's structure, with its cell estimated from like compounds, by learned potentials and a fit to DFT's volumes"}, "values": {"refractive_index_at_long_wavelengths": 1.94, "electronic_permittivity": 3.75, "refractive_index_at_589_nm": 1.99, "refractive_index_at_589_nm_by_polarisation": {"across c": 1.98, "along c": 2.0}, "birefringence_at_long_wavelengths": 0.028, "birefringence_at_589_nm": 0.025, "abbe_number": 26, "onset_of_direct_absorption_at_1_per_μm_eV": 4.25, "onset_above_band_gap_eV": 0.2, "onset_of_direct_absorption_at_10_per_μm_eV": 4.35, "direct_absorption_at_589_nm_per_μm": 0, "efficiency_of_an_ideal_solar_cell_0.5_μm_thick_by_direct_absorption_percent": 0.0}, "ground_state": {"method": "r²SCAN+U", "program": "dft", "energy_above_hull_meV_per_atom": 0, "magnetic_order": "ferromagnetic", "kind_of_order_is_decided_in_this_method": false}, "notes_on_the_results": {"notes": ["Every transition is moved up by 1.08 eV, which makes the least direct gap 4.22 eV, as in HSE06. The band gap in HSE06 is 4.05 eV, and without a phonon or the flip of a spin nothing is absorbed between the two.", "The transition across r²SCAN+U's least direct gap, at L, is weak: its Kane energy 2|p|²/m is 0.07 eV, as a mean over polarisations (0.11 across c and 0.00 along c). The first transition at that point whose mean Kane energy is 1 eV or more lies 1.24 eV higher.", "The polarisations' onsets lie close together: their spread, from where one reaches 1 per μm to where all do, is 0.03 eV.", "Up to 11 eV, the mean ε₂, smoothed by 0.1 eV, has peaks of 1.3 at 4.4 eV, 6.6 at 5.8 eV, 4.5 at 7.2 eV and 4.1 at 9.5 eV.", "The remaining notes are on the crystal's structure and ground state.", "The magnetic order is undecided, since the lowest states are too close to rank with confidence.", "The gap depends on the order: in r²SCAN+U and on the same k-points, another state, with opposed spins and no net moment, has a gap that is 0.05 eV wider."]}, "run_times": {"this_property": ["HSE06 single point with band energies (14 atoms, 36 k-points, bands at 3 k-points, spin-polarised): 34 s on 32 vCPUs (Intel Xeon).", "r²SCAN+U single point with independent-particle optics, 2 runs (14 atoms, 288 k-points, spin-polarised): 35 s (1 k-point for the optics, 44 empty bands) and 2.6 min (65 empty bands, k·p interpolation between the k-points) on 16 vCPUs.", "Together these used 70 vCPU-minutes."]}}